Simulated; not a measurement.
{"formula": "NaN3", "space_group": "R-3m", "property": "surface energy and band edges", "of": {"face": "(1 0 -1 4)", "termination": "N, with NaN at 0.74 Å beneath it as cut"}, "method": {"name": "r²SCAN on a slab, with HSE06 for the band edges that are marked so", "program": "dft", "known_error": "In our tests on ten faces, ionisation energies were on average 0.4 eV off in HSE06 and 0.8 in r²SCAN, and up to 1.1 and 1.7 too low (MgO), and seven faces' affinities 0.3 and 0.4 eV off on average, and up to 0.9 and 1.2; the surface energy is untested."}, "notes": ["The band edges are the crystal's own, and leave out the face's states in the gap.", "The cut breaks 16.9 Na–N (2.49 Å) bonds per nm², for the two new faces together.", "The slab is bare and stoichiometric. A learned potential (PET-OMat) chose its cut and starting positions, from which r²SCAN relaxed it, with its middle held. A reconstruction may have been missed.", "The remaining notes are on the crystal's structure and ground state.", "r²SCAN makes azides too stable beside N₂. So an azide can seem stable though the real one would release energy by giving off N₂.", "The gap in r²SCAN is typically 20 to 30% too narrow, by our tests."], "values": {"surface_energy_J_per_m2": 0.38, "ionisation_energy_eV": 5.84, "electron_affinity_eV": 1.36, "ionisation_energy_hse06_eV": 6.36, "electron_affinity_hse06_eV": 1.01, "gap_at_face_eV": 4.1, "filled_surface_states_above_valence_top_eV": 0.38, "tensile_surface_stress_averaged_over_directions_N_per_m": -0.6, "outer_atoms_move_out_from_slab_middle_A": {"N": -0.33}}, "structure": {"cell": {"a": 3.61, "c": 15.251}, "sites": [["Na", "3a", 0, 0, 0], ["N", "3b", 0, 0, 0.5], ["N", "6c", 0, 0, 0.4231]], "relaxed_in": "r²SCAN", "starting_structure": "a measured one from the Crystallography Open Database", "slab": {"atoms": 40, "thickness_A": 24.2, "surface_cell": {"a": 3.61, "b": 6.57, "gamma": 90.0}}}, "ground_state": {"method": "r²SCAN", "program": "dft", "energy_above_hull_meV_per_atom": 0, "magnetic_order": "none"}, "run_times": {"this_property": ["The learned potential PET-OMat, first guess at the structure, which DFT may not use (4 atoms): 8 s on 4 vCPUs (AMD EPYC).", "The learned potential PET-OMat, screening and relaxations of candidate slabs, 3 runs (at most 128 atoms): from 58 s (1 face) to 5.9 min (13 faces) on 16 vCPUs (AMD EPYC), summing to 7.8 min.", "r²SCAN relaxation in a fixed cell (20 atoms, 15 k-points, cell with vacuum, 7 steps): 17 s on 4 vCPUs (Intel Xeon 6975P-C).", "r²SCAN relaxation in a fixed cell (28 atoms, 9 k-points, cell with vacuum, 5 steps): 5 s on 16 vCPUs (AMD EPYC).", "r²SCAN single point, 4 runs: from 4 s (4 atoms, 216 k-points) to 37 s (28 atoms, 16 k-points, cell with vacuum) on 4 vCPUs (Intel Xeon), summing to 58 s.", "r²SCAN relaxation in a fixed cell, 4 runs (cell with vacuum): from 7 s (28 atoms, 15 k-points, 8 steps) to 17 s (28 atoms, 15 k-points, 6 steps) on 16 vCPUs, summing to 42 s.", "r²SCAN single point, 6 runs: from 8 s (4 atoms, 240 k-points) to 40 s (28 atoms, 24 k-points, cell with vacuum) on 4 vCPUs (Intel Xeon), summing to 2.2 min.", "r²SCAN single point, 2 runs (40 atoms, cell with vacuum): 8 s (16 k-points) and 12 s (24 k-points) on 16 vCPUs (AMD EPYC).", "r²SCAN single point with band energies, 3 runs (cell with vacuum): from 7 s (28 atoms, 24 k-points, bands at 33 k-points) to 17 s (40 atoms, 16 k-points, bands at 29 k-points) on 16 vCPUs (AMD EPYC), summing to 40 s.", "r²SCAN single point with band energies, 2 runs (4 atoms, bands at 1 k-point): 4 s (108 k-points) and 4 s (196 k-points) on 4 vCPUs (Intel Xeon).", "HSE06 single point with band energies (4 atoms, 108 k-points, bands at 2 k-points): 4 s on 16 vCPUs (AMD EPYC).", "HSE06 single point, 3 runs (cell with vacuum): from 15 s (28 atoms, 8 k-points) to 22 s (28 atoms, 6 k-points) on 16 vCPUs, summing to 56 s.", "Together these used 3.1 vCPU-hours.", "These runs were for 3 cuts of its faces together."]}}